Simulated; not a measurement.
{"formula": "Cs2AgPbF6", "space_group": "Fm-3m", "property": "magnetic ground state among collinear orders", "method": {"name": "r²SCAN", "program": "dft", "known_error": "On oxides and halides that come out as metals without a U in our tests, it told rightly whether a magnet has a net moment or is an antiferromagnet in 25 of 44, and gave moments to 32 of 38 that have no magnetic order. Its competing phases and elements may have used any of our builds. Put on one zero, their energies agreed within 0.13 meV per atom in nine of ten, but about one magnetic run in fifty ended in another state."}, "notes": ["The values leave out spin–orbit coupling."], "caution": "Some of these results are doubtful; see the notes after them.", "values": {"magnetic_order": "none", "kind_of_order_is_decided_in_this_method": true, "net_moment_μB_per_formula_unit": 0.0}, "structure": {"cell": {"a": 9.216}, "sites": [["Cs", "8c", 0.25, 0.25, 0.25], ["Ag", "4a", 0, 0, 0], ["Pb", "4b", 0.5, 0.5, 0.5], ["F", "24e", 0.2495, 0, 0]], "relaxed_in": "r²SCAN", "starting_structure": "a calculated one from the Open Quantum Materials Database"}, "ground_state": {"method": "r²SCAN", "program": "dft", "energy_above_hull_meV_per_atom": 6}, "notes_on_the_results": {"notes": ["The crystal's relaxation began in space group Immm with 10 atoms in the primitive cell, and ended within 0.03 Å of the higher symmetry of space group Fm-3m.", "No lower state came from starting with parallel or opposed spins.", "In our runs, under 1% of the halogen-rich crystals that began from a measured structure were metals without moments. So the real crystal may distort, split its valences or take moments, and have a gap, though HSE06 seldom opened one in such a metal's own structure."]}}